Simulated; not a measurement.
{"formula": "BaSr3Zn", "space_group": "C2/m", "property": "electric field gradients and quadrupole couplings", "method": {"name": "r²SCAN", "program": "dft", "known_error": "These runs use the DFT code's usual PAW data, as the ground state did."}, "notes": ["The gradients are for atoms at rest. Vzz is the tensor's principal value of largest size. A coupling is the size of eQVzz/h, for the isotope's tabulated quadrupole moment Q (Stone, IAEA, INDC(NDS)-0833, 2021). A site's number counts its element's sites in the structure's order.", "The gradients are those of the magnetic state, whose order, uneven filling of the orbitals or slight distortion can give a site a gradient or an asymmetry that the structure's symmetry forbids. Where it makes a site's atoms differ, the largest is given. An NQR line leaves out the hyperfine field of that order, which would split it.", "The remaining notes are on the crystal's structure and ground state.", "r²SCAN can give a metal moments that are too large, or that the real one lacks, and can choose the wrong order."], "caution": "Some of these results are doubtful; see the notes after them.", "structure": {"cell": {"a": 13.582, "b": 10.259, "c": 9.105, "beta": 128.2}, "sites": [["Ba", "4i", 0.0724, 0, 0.2637], ["Sr", "4i", 0.4709, 0, 0.7061], ["Sr", "8j", 0.2208, 0.205, 0.7651], ["Zn", "4i", 0.2344, 0, 0.0746]], "relaxed_in": "r²SCAN", "starting_structure": "a calculated one from the Alexandria database"}, "values": {"sites": {"Ba": {"Vzz_1e21_V_per_m2": -4.85, "asymmetry": 0.54, "isotope": "137Ba", "quadrupole_coupling_size_MHz": 27.7, "highest_NQR_line_MHz": 14.5}, "Sr1": {"Vzz_1e21_V_per_m2": -2.69, "asymmetry": 0.05, "isotope": "87Sr", "quadrupole_coupling_size_MHz": 19.8, "highest_NQR_line_MHz": 3.3}, "Sr2": {"Vzz_1e21_V_per_m2": -3.59, "asymmetry": 0.87, "isotope": "87Sr", "quadrupole_coupling_size_MHz": 26.5, "highest_NQR_line_MHz": 4.13}, "Zn": {"Vzz_1e21_V_per_m2": 2.6, "asymmetry": 0.55, "Vzz_axis": "towards a neighbouring Sr", "isotope": "67Zn", "quadrupole_coupling_size_MHz": 7.68, "highest_NQR_line_MHz": 2.19}}}, "ground_state": {"method": "r²SCAN", "program": "dft", "energy_above_hull_meV_per_atom": null, "magnetic_order": "ferromagnetic"}, "notes_on_the_results": {"notes": ["At Ba, Sr1 and Sr2, a coarser mesh of k-points may change the gradient by up to a quarter, or by 0.04 × 10²¹ V/m² where it is small.", "Where the asymmetry is near 1, Vzz's sign and axis say little.", "The remaining notes are on the crystal's structure and ground state.", "We don't give the energy above the hull, which is in doubt."]}, "run_times": {"this_property": ["r²SCAN single point with electric field gradients (10 atoms, 864 k-points, spin-polarised): 6.4 min on 16 vCPUs (Intel Xeon).", "r²SCAN single point with electric field gradients on a coarser k-mesh as a check (10 atoms, 392 k-points, spin-polarised): 3.8 min on 16 vCPUs (Intel Xeon).", "Together these used 2.7 vCPU-hours."]}}